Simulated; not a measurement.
{"formula": "RbLi3Hg4Br12", "space_group": "R32", "property": "relaxed structure and formation energy", "method": {"name": "r²SCAN+rVV10", "program": "dft"}, "notes": ["A learned potential took the relaxation's first steps, and DFT finished it. No distortion of lower symmetry was looked for, except any that an order of spins or orbitals brings, so the crystal may be unstable against one.", "The values with spin–orbit coupling rest on a further run, with no atom moved. All the others leave it out.", "The hull is built from a list of measured and predicted phases of these elements, in the same method. Most of those were relaxed by a learned potential and then loosely by DFT, which in a few left the potential's cell as it was.", "A label such as Hg1 counts that element's sites, in the structure's order.", "The formation energy is relative to bcc Rb, bcc Li, solid Hg and solid Br₂.", "Our list of phases has no other structure of this formula, so none was compared.", "The gap of a halide in r²SCAN+rVV10 is typically 25 to 35% too narrow, by our tests."], "values": {"formation_energy_eV_per_atom": -0.961, "energy_above_hull_meV_per_atom": 93, "cohesive_energy_eV_per_atom": 2.28, "band_gap_eV": 2.21, "gap_is_direct": false, "least_direct_gap_eV": 2.3, "density_g_per_cm3": 4.85, "volume_Å3_per_atom": 32.0, "magnetic_order": "none", "formation_energy_with_spin_orbit_eV_per_atom": -0.959, "band_gap_with_spin_orbit_eV": 2.19, "least_direct_gap_with_spin_orbit_eV": 2.25, "dimensions_of_bonding": 3, "is_polar": false, "nearest_neighbours_Å": {"Hg–Br": 2.54, "Li–Br": 2.65, "Rb–Br": 3.5}, "neighbours": {"Rb": "6 Br at 3.50 Å", "Li": "6 Br (2 at 2.65, 2 at 2.70 and 2 at 2.74 Å) [LiBr₆ octahedron, angles 77 to 105°]", "Hg1 and Hg2": "3 Br at 2.54 to 2.56 Å [HgBr₃ trigonal plane]", "Br1 and Br2": "1 Hg at 2.54 to 2.55 Å and 2 Li at 2.70 to 2.74 Å", "Br3": "1 Hg at 2.56 Å, 1 Li at 2.65 Å and 1 Rb at 3.50 Å"}, "lowest_mixture_of_other_formulas": [{"formula": "HgBr2", "space_group": "Cmc2_1", "share_of_atoms": 0.45, "formation_energy_eV_per_atom": -0.542, "structure_is_from": "the Materials Project"}, {"formula": "LiBr", "space_group": "Fm-3m", "share_of_atoms": 0.3, "formation_energy_eV_per_atom": -1.736, "structure_is_from": "the Materials Project"}, {"formula": "RbHgBr3", "space_group": "Pnma", "share_of_atoms": 0.25, "formation_energy_eV_per_atom": -1.157, "structure_is_by_analogy": true}], "energy_above_that_mixture_meV_per_atom": 93}, "structure": {"cell": {"a": 14.972, "c": 9.89}, "sites": [["Rb", "3a", 0, 0, 0], ["Li", "9d", 0.5633, 0, 0], ["Hg", "3b", 0, 0, 0.5], ["Hg", "9e", 0.4321, 0, 0.5], ["Br", "9e", 0.6023, 0, 0.5], ["Br", "9e", 0.83, 0, 0.5], ["Br", "18f", 0.0708, 0.2313, 0.1684]], "relaxed_in": "r²SCAN+rVV10", "before_relaxation": {"source": "a calculated one from the Alexandria database", "space_group": "R32", "cell": {"a": 15.169, "c": 10.47}, "sites": [["Rb", "3a", 0, 0, 0], ["Li", "9d", 0.5595, 0, 0], ["Hg", "3b", 0, 0, 0.5], ["Hg", "9e", 0.4349, 0, 0.5], ["Br", "9e", 0.606, 0, 0.5], ["Br", "9e", 0.8293, 0, 0.5], ["Br", "18f", 0.067, 0.2273, 0.1716]]}}, "notes_on_the_results": {"notes": ["Through its 6 Br, Li shares edges with 2 Li, and corners with 6 Hg. Through its 3 Br, Hg1 shares corners with 6 Li. Through its 3 Br, Hg2 shares corners with 4 Li. That count leaves out Rb.", "No moments survive from a start with parallel spins.", "The band gap is indirect, from a point near k = (0.98, 0.02, 0) to Γ. The least direct gap lies at Γ. Here k is in the reciprocal axes of the conventional cell."], "on_the_method": {"known_error": "On compounds with a large volume per atom in our tests, it missed measured formation enthalpies by 0.06 eV per atom and volumes by 1.7% on average. Its competing phases and elements may have used any of our builds. Put on one zero, their energies agreed within 0.13 meV per atom in nine of ten, but about one magnetic run in fifty ended in another state."}}, "run_times": {"relaxation_and_ground_state": ["The learned potential PET-MAD, first guess at the structure, which DFT may not use (20 atoms): 15 s on 4 vCPUs (AMD EPYC).", "r²SCAN+rVV10 single point, 2 runs (20 atoms): 6 s (3×3×3 k-mesh, spin-polarised) and 13 s (4×4×4 k-mesh) on 16 vCPUs.", "r²SCAN+rVV10 single point (20 atoms, 3×3×3 k-mesh): 16 s on 4 vCPUs (Intel Xeon).", "r²SCAN+rVV10 relaxation (20 atoms, 3×3×3 k-mesh, 7 steps): 13 s on 16 vCPUs (Intel Xeon).", "r²SCAN+rVV10 single point with band energies, 2 runs (20 atoms, 3×3×3 k-mesh): 9 s (bands at 37 k-points) and 14 s (bands at 28 k-points) on 16 vCPUs.", "r²SCAN+rVV10+SOC single point with band energies (20 atoms, 3×3×3 k-mesh, bands at 8 k-points): 32 s on 16 vCPUs (Intel Xeon).", "Together these used 25 vCPU-minutes."]}}